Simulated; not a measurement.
{"formula": "Hg3RuO2F6", "space_group": "P-3m1", "property": "electric field gradients and quadrupole couplings", "method": {"name": "r²SCAN+rVV10", "program": "dft", "known_error": "These runs use the DFT code's usual PAW data, as the ground state did."}, "notes": ["The gradients are for atoms at rest. Vzz is the tensor's principal value of largest size. A coupling is the size of eQVzz/h, for the isotope's tabulated quadrupole moment Q (Stone, IAEA, INDC(NDS)-0833, 2021).", "Spin–orbit coupling is left out, which can move the gradients at and beside Hg. In our tests it moved some heavy elements' by next to nothing, and Bi's in Bi₂Se₃ by over half.", "We haven't compared a gradient at Hg with measurement, so the known error doesn't cover it.", "The gradients are those of the magnetic state, whose order, uneven filling of the orbitals or slight distortion can give a site a gradient or an asymmetry that the structure's symmetry forbids. Where it makes a site's atoms differ, the largest is given. An NQR line leaves out the hyperfine field of that order, which would split it.", "The gradient at Ru depends on how its open d shell is filled, which spin–orbit coupling, left out here, can change. In our tests on four salts of Fe with nearly degenerate d orbitals, the splittings were mostly 1.6 to 3 times too large.", "The remaining notes are on the crystal's structure and ground state.", "The ground state's two gaps alone don't show whether spin–orbit coupling has inverted the bands.", "Without a U, the gap in r²SCAN+rVV10 of a compound with moments on an open d shell can be several times too narrow.", "With spin–orbit coupling a gap in r²SCAN+rVV10 is usually too narrow, unless the bands are inverted, so it needn't be nearer the real one than the gap without.", "The magnetic orders were compared without spin–orbit coupling, which is strong on Ru, and can change which is lowest.", "r²SCAN+rVV10 can choose the wrong magnetic order, or give one to a crystal that really has none."], "structure": {"cell": {"a": 6.85, "c": 4.919}, "sites": [["Hg", "3e", 0.5, 0, 0], ["Ru", "1b", 0, 0, 0.5], ["O", "2d", "1/3", "2/3", 0.1141], ["F", "6i", 0.136, 0.864, 0.7134]], "relaxed_in": "r²SCAN+rVV10", "starting_structure": "a calculated one, made by putting other elements into a structure from the Materials Project or the Crystallography Open Database and relaxing it with the learned potential PET-OMat"}, "values": {"sites": {"Hg": {"Vzz_1e21_V_per_m2": -49.6, "asymmetry": 0.14, "Vzz_axis": "towards a neighbouring O", "isotope": "201Hg", "quadrupole_coupling_size_MHz": 464, "highest_NQR_line_MHz": 233}, "Ru": {"Vzz_1e21_V_per_m2": -25.2, "asymmetry": 0.0, "isotope": "101Ru", "quadrupole_coupling_size_MHz": 280, "highest_NQR_line_MHz": 84.0}, "O": {"Vzz_1e21_V_per_m2": -11.5, "asymmetry": 0.0, "isotope": "17O", "quadrupole_coupling_size_MHz": 7.1, "highest_NQR_line_MHz": 2.13}, "F": {"Vzz_1e21_V_per_m2": 13.5, "asymmetry": 0.46}}}, "ground_state": {"method": "r²SCAN+rVV10", "program": "dft", "energy_above_hull_meV_per_atom": 104, "magnetic_order": "antiferromagnetic"}, "notes_on_the_results": {"notes": ["Among the atoms of Hg, Vzz lies along 3 different directions."]}, "run_times": {"this_property": ["r²SCAN+rVV10 single point with electric field gradients (24 atoms, 144 k-points, spin-polarised): 3.1 min on 4 vCPUs (Intel Xeon)."]}}